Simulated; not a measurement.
{"series": "The ions of BMe(OH)ₙ, in the gas", "what_changes": "the number of OH ligands, n", "about": "These values are gathered from the members' own records, and the series may have further members that aren't given here. A pair of members is compared in the methods that have both. The methods disagree on it if two put it in opposite orders, each by more than any stated margin, and it's otherwise too close to tell if one is within that margin. Signs are counted likewise. A percentage is null where the mean size is within the margin. Agreement between methods doesn't show that they're right.", "quantities": [{"quantity": "the vertical ionisation energy, in eV", "methods_and_checks": ["Single points in PySCF, in a triple-zeta basis with diffuse functions (quadruple zeta for CCSD(T)), on ωB97X-D3(BJ) structures, with a shared spin–orbit shift and, unless the value is vertical, zero-point energy. A member may never have been made. The check that follows covers only the members that are marked as within it. On 58 measured vertical ionisation energies of main-group molecules (all closed-shell, and mostly halides, hydrides and organics), ωB97M-V is off by a mean of 0.14 eV (1.3%), which passes the limit of 3% that was set beforehand, as do its trends."], "members": [{"member": "BMe", "note": "It's within the check.", "ωB97M-V": 8.85, "PBE0-D3(BJ)": 8.6, "r²SCAN-D4": 8.42, "B2GP-PLYP-D3(BJ)": 8.67, "CCSD(T)": 8.91}, {"member": "BMe(OH)", "ωB97M-V": 7.58, "PBE0-D3(BJ)": 7.82, "r²SCAN-D4": 7.82, "B2GP-PLYP-D3(BJ)": 7.7, "CCSD(T)": 7.7}, {"member": "BMe(OH)2", "ωB97M-V": 11.84, "PBE0-D3(BJ)": 11.6, "r²SCAN-D4": 11.34, "B2GP-PLYP-D3(BJ)": 11.99, "CCSD(T)": 12.11}], "agreement": {"margin": 0.05, "all methods": {"on_each_member's_sign": {"agree": 3, "disagree": 0}, "on_each_pair's_order": {"agree": 3, "disagree": 0}}, "PBE0-D3(BJ) against ωB97M-V": {"on_each_member's_sign": {"agree": 3, "disagree": 0}, "on_each_pair's_order": {"agree": 3, "disagree": 0}, "mean_difference": -0.0833, "mean_absolute_difference_as_percent_of_the_mean_size": 2.6, "mean_absolute_difference_in_changes_between_members_as_percent_of_their_mean_size": 11.5}, "r²SCAN-D4 against ωB97M-V": {"on_each_member's_sign": {"agree": 3, "disagree": 0}, "on_each_pair's_order": {"agree": 3, "disagree": 0}, "mean_difference": -0.23, "mean_absolute_difference_as_percent_of_the_mean_size": 4.1, "mean_absolute_difference_in_changes_between_members_as_percent_of_their_mean_size": 17.4}, "B2GP-PLYP-D3(BJ) against ωB97M-V": {"on_each_member's_sign": {"agree": 3, "disagree": 0}, "on_each_pair's_order": {"agree": 3, "disagree": 0}, "mean_difference": 0.03, "mean_absolute_difference_as_percent_of_the_mean_size": 1.6, "mean_absolute_difference_in_changes_between_members_as_percent_of_their_mean_size": 7.7}, "CCSD(T) against ωB97M-V": {"on_each_member's_sign": {"agree": 3, "disagree": 0}, "on_each_pair's_order": {"agree": 3, "disagree": 0}, "mean_difference": 0.15, "mean_absolute_difference_as_percent_of_the_mean_size": 1.6, "mean_absolute_difference_in_changes_between_members_as_percent_of_their_mean_size": 4.9}}}, {"quantity": "the adiabatic ionisation energy, in eV", "methods_and_checks": ["Single points in PySCF, in a triple-zeta basis with diffuse functions (quadruple zeta for CCSD(T)), on ωB97X-D3(BJ) structures, with a shared spin–orbit shift and, unless the value is vertical, zero-point energy. A member may never have been made. Each ion has the lowest form that any start reached. Other isomers weren't searched for, and may lie lower. The check that follows covers only the members that are marked as within it. On 34 measured adiabatic ionisation energies of main-group molecules (mostly small hydrides, halides and alkyls, and none of Ga, In, Sn or Zn), ωB97M-V is off by a mean of 0.16 eV (1.6%), which passes the limit of 3% that was set beforehand, as do its trends."], "members": [{"member": "BMe", "note": "It's within the check.", "ωB97M-V": 8.79, "PBE0-D3(BJ)": 8.53, "r²SCAN-D4": 8.35, "B2GP-PLYP-D3(BJ)": 8.61, "CCSD(T)": 8.87}, {"member": "BMe(OH)", "ωB97M-V": 6.03, "PBE0-D3(BJ)": 6.26, "r²SCAN-D4": 6.3, "B2GP-PLYP-D3(BJ)": 6.14, "CCSD(T)": 6.22}, {"member": "BMe(OH)2", "ωB97M-V": 10.51, "PBE0-D3(BJ)": 10.38, "r²SCAN-D4": 10.22, "B2GP-PLYP-D3(BJ)": 10.48, "CCSD(T)": 10.61}], "agreement": {"margin": 0.05, "all methods": {"on_each_member's_sign": {"agree": 3, "disagree": 0}, "on_each_pair's_order": {"agree": 3, "disagree": 0}}, "PBE0-D3(BJ) against ωB97M-V": {"on_each_member's_sign": {"agree": 3, "disagree": 0}, "on_each_pair's_order": {"agree": 3, "disagree": 0}, "mean_difference": -0.0533, "mean_absolute_difference_as_percent_of_the_mean_size": 2.4, "mean_absolute_difference_in_changes_between_members_as_percent_of_their_mean_size": 10.9}, "r²SCAN-D4 against ωB97M-V": {"on_each_member's_sign": {"agree": 3, "disagree": 0}, "on_each_pair's_order": {"agree": 3, "disagree": 0}, "mean_difference": -0.153, "mean_absolute_difference_as_percent_of_the_mean_size": 3.9, "mean_absolute_difference_in_changes_between_members_as_percent_of_their_mean_size": 15.8}, "B2GP-PLYP-D3(BJ) against ωB97M-V": {"on_each_member's_sign": {"agree": 3, "disagree": 0}, "on_each_pair's_order": {"agree": 3, "disagree": 0}, "mean_difference": -0.0333, "mean_absolute_difference_as_percent_of_the_mean_size": 1.3, "mean_absolute_difference_in_changes_between_members_as_percent_of_their_mean_size": 6.5}, "CCSD(T) against ωB97M-V": {"on_each_member's_sign": {"agree": 3, "disagree": 0}, "on_each_pair's_order": {"agree": 3, "disagree": 0}, "mean_difference": 0.123, "mean_absolute_difference_as_percent_of_the_mean_size": 1.5, "mean_absolute_difference_in_changes_between_members_as_percent_of_their_mean_size": 2.5}}}, {"quantity": "the peak of the total cross section for ionisation by electrons, in Å²", "methods_and_checks": ["The binary-encounter-Bethe (BEB) model, on PySCF's Hartree–Fock orbitals with its threshold moved to DFT's ionisation energy, or on G₀W₀'s levels from ωB97X-D3(BJ). Both have core potentials beyond Ne. On 13 measured peak cross sections of main-group molecules (etchants, CO2 and halides of Si, Ga, Ge and Sn), BEB on Hartree–Fock's levels is off by a mean of 1.54 Å² (20.6%), and it misses the limits that were set beforehand (20% in values, 50% in their differences, and 85% of those with the right sign). On those 13, BEB on G₀W₀'s levels is off by 22.7%, and misses the limits too. On 7 more (alcohols, oxides of nitrogen and C2H2), which are too few to judge, the two are off by 12.5% and 20.6%, or 16.1% and 19.5% with a rough value for SiMe4."], "members": [{"member": "BMe", "BEB on Hartree–Fock's levels": 5.25, "BEB on G₀W₀'s levels": 5.44}, {"member": "BMe(OH)", "BEB on Hartree–Fock's levels": 6.62, "BEB on G₀W₀'s levels": 7.16}, {"member": "BMe(OH)2", "BEB on Hartree–Fock's levels": 7.78, "BEB on G₀W₀'s levels": 8.65}], "agreement": {"BEB on G₀W₀'s levels against BEB on Hartree–Fock's levels": {"on_each_member's_sign": {"agree": 3, "disagree": 0}, "on_each_pair's_order": {"agree": 3, "disagree": 0}, "mean_difference": 0.533, "mean_absolute_difference_as_percent_of_the_mean_size": 8.1, "mean_absolute_difference_in_changes_between_members_as_percent_of_their_mean_size": 26.9}}}, {"quantity": "the mean static electronic polarisability, in Å³", "methods_and_checks": ["ωB97M-V without its VV10 term, in PySCF, with all electrons in x2c-TZVPPall and diffuse functions. The polarisability is the electronic part alone, from the dipole in small static fields. The check that follows covers only the members that are marked as within it. On 16 measured polarisabilities (of hydrides, halides, three metallocenes and OsO4), ωB97M-V is off by a mean of 0.31 Å³ (3.6%), which passes the limit of 6% that was set beforehand, as do its trends."], "members": [{"member": "BMe", "ωB97M-V": 5.38}, {"member": "BMe(OH)", "ωB97M-V": 5.81}, {"member": "BMe(OH)2", "ωB97M-V": 5.44}]}]}